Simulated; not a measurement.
{"formula": "Ca2Pt", "space_group": "P-62m", "property": "Bader charges", "method": {"name": "r²SCAN, with Bader's analysis of the density", "program": "our DFT code", "known_error": "In our tests on over 100 crystals, our DFT code's and VASP's mean charges of an element differed by 0.01 e in the median, and by about 0.3 e at most, in perchlorates, where our DFT code's match a calculation with all the electrons."}, "notes": ["Sites are numbered by element in the order of the structure's list, and are given only where an element's atoms differ by 0.05 e or more.", "A Bader charge is not an oxidation state: in a salt it's usually smaller, and in an alloy it also counts how the atoms share the space.", "Our own script averages the atoms' charges, and gives any maximum of the density on a bond between two like atoms of a non-metal or metalloid to those atoms.", "Electrons between the atoms, as in an electride, count as an atom's unless the density has a maximum there.", "The values leave out spin–orbit coupling."], "caution": "The crystal's structure or ground state is in some doubt; see the notes after the results.", "structure": {"cell": {"a": 7.803, "c": 4.39}, "sites": [["Ca", "3f", 0.4109, 0, 0], ["Ca", "3g", 0.7426, 0, 0.5], ["Pt", "1a", 0, 0, 0], ["Pt", "2d", "1/3", "2/3", 0.5]], "relaxed_in": "r²SCAN", "starting_structure": "a calculated one from the Alexandria database"}, "values": {"mean_charges_e": {"Ca": 1.27, "Pt": -2.53}, "charges_of_unlike_sites_e": {"Ca1": 1.31, "Ca2": 1.23, "Pt1": -2.82, "Pt2": -2.39}, "mean_basin_volumes_Å3": {"Ca": 15.6, "Pt": 45.9}}, "ground_state": {"method": "r²SCAN", "program": "our DFT code", "energy_above_hull_meV_per_atom": 20, "magnetic_order": "none"}, "notes_on_the_results": {"notes": ["The remaining notes are on the crystal's structure and ground state.", "Another structure of this formula, one built by analogy with a form of Yb₂Pt, in space group Pnma, lies 8 meV per atom below the crystal."]}, "run_times": {"this_property": ["Our DFT code, r²SCAN single point with Bader charges (9 atoms, 539 k-points): 28 s on 4 vCPUs (AMD EPYC)."]}}